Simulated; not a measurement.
{"formula": "Y4PdCu3", "space_group": "Pmm2", "property": "plasma frequency and Fermi velocity", "method": {"name": "r²SCAN", "program": "The DFT code and BoltzTraP2 26.3.1", "known_error": "In our tests on 28 metals, its plasma frequencies missed the measured ones by 13% in the median and were mostly too high, most of all in the magnets Fe and FeSn, at 1.7 and 2.6 times the measured."}, "notes": ["BoltzTraP2 interpolated the bands from 536 irreducible k-points. The sums over the Fermi surface are at 300 K, without spin–orbit coupling. The plasma frequency is Drude's, unscreened. All electrons are taken to have one mean free path λ, which isn't calculated. Correlations that make electrons heavier are left out."], "values": {"plasma_frequency_eV": 3.59, "rms_fermi_velocity_1e5_m_per_s": 3.93, "resistivity_times_mean_free_path_1e-16_ohm_m2": 16.1, "lowest_plasma_frequency_eV": 2.81, "highest_plasma_frequency_eV": 3.99, "resistivity_times_mean_free_path_along_best_axis_1e-16_ohm_m2": 12.6, "resistivity_times_mean_free_path_along_worst_axis_1e-16_ohm_m2": 27.5}, "structure": {"cell": {"a": 3.744, "b": 4.494, "c": 10.357}, "sites": [["Y", "1a", 0, 0, 0], ["Y", "1b", 0, 0.5, 0.2766], ["Y", "1c", 0.5, 0, 0.4986], ["Y", "1d", 0.5, 0.5, 0.7765], ["Pd", "1a", 0, 0, 0.7152], ["Cu", "1b", 0, 0.5, 0.561], ["Cu", "1c", 0.5, 0, 0.2085], ["Cu", "1d", 0.5, 0.5, 0.0673]], "relaxed_in": "r²SCAN", "starting_structure": "a calculated one from the Alexandria database"}, "ground_state": {"method": "r²SCAN", "program": "dft", "energy_above_hull_meV_per_atom": 6, "magnetic_order": "none"}, "notes_on_the_results": {"notes": ["The plasma frequency is 3.99 eV along b, 3.84 along a and 2.81 along c, with a root mean square of 3.59. On their own k-mesh, these sums have 0.69 states per eV and atom at the Fermi level.", "The resistivity times λ is 12.6 × 10⁻¹⁶ Ω m² along b, 14.0 along a and 27.5 along c, with a harmonic mean of 16.1."]}, "run_times": {"this_property": ["r²SCAN single point with band energies (8 atoms, 252 k-points, bands at 90 k-points): 38 s on 4 vCPUs (Intel Xeon).", "r²SCAN single point with band energies, 4 runs (8 atoms, 252 k-points): from 14 s (bands at 216 k-points) to 50 s (bands at 320 k-points) on 16 vCPUs, summing to 2.1 min.", "BoltzTraP2, band interpolation and Boltzmann transport, 3 runs (8 atoms): from 5 s (7 bands, 90 irreducible k-points) to 6 s (8 bands, 536 irreducible k-points) on 4 vCPUs (AMD EPYC), summing to 16 s.", "Together these used 37 vCPU-minutes."]}}